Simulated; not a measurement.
{"material": "amorphous Pr₀.₇Ta₀.₃O₁.₈ on GaN", "family": "amorphous insulators on GaN and silicon carbide", "design": {"channel": "GaN", "host": "Pr", "guest": "Ta", "share": 0.3, "nitrogen": 0}, "what": "one periodic stack of amorphous Pr₀.₇Ta₀.₃O₁.₈ and GaN(0001), with two interfaces", "formula": "Ga120Pr25Ta11H18N120O74", "method": "Quenched from the melt with the learned potential PET-MAD, and partly relaxed in r²SCAN (our DFT code) with the channel's inner planes held. The barriers use this stack's line-up, HSE06 edges for the channel, and dielectric-dependent PBE0 edges for the vibrating glass. The channel is two mirrored halves, whose backs are capped with hydrogen and face each other across a gap.", "check_against_measurements": {"summary": "Barriers for holes were compared with 18 photoemission values from three groups, mostly of simple oxides on GaN. A change of insulator within one group's values was 0.63 eV off, against 1.03 eV for predicting no change, but among the metal oxides alone it was hardly better than predicting no change. Barriers for electrons failed the same check (1.6 eV off, no better than no change), and oxynitrides, the interface's own dipole and the other properties are unchecked.", "properties": {"barrier for holes": {"bar": "missed, with an error in a change of 0.63 eV, where 0.5 was allowed and predicting no change gives 1.03", "least_change_taken_as_resolved": "0.65 eV"}}, "failed": {"barrier for electrons": "an error in a change of 1.63 eV, against a bar of 0.50 and 1.60 for predicting no change"}}, "known_limit": "Against 12 measured cases on GaN and SiC, ten of this method's conduction edges were within about 0.8 eV, as often high as low. MgO's was about 3 eV too low, and that of an oxide of Al and Ti 1.5 eV too high. So a change in the barrier for electrons between insulators was no better than predicting none. Where our DFT code holds a lanthanide's 4f shell in the core, it uses pslibrary's PAW files with an added f projector. That projector was set by agreement with VASP, so a repeat in VASP isn't wholly independent.", "caveats": ["The learned potential treated Pr as La. DFT has Pr with its 4f shell in the core, so the edges leave out any 4f levels.", "By our own rule, a cell is partly crystallised if its cations' strongest Bragg peak is over half a perfect crystal's. Glassy ones have 0.15 to 0.4 of it, and some lie between.", "The hybrid's gaps of these glasses can miss those of real films by about 2 eV either way. Silica's is 9.9 eV against a measured 8.9 (Afanas'ev and Stesmans, 2000), and MgO's barriers on GaN are 2.3 eV for holes and 0.1 for electrons, against a measured 1.2 and 2.8 (Supardan and colleagues, 2019)."], "quench_ps": 13.8, "partly_crystallised": false, "strongest_bragg_peak_of_the_cations": 0.242, "barriers_ev": {"electrons": 1.923, "holes": 0.367}, "r2scan_gap_at_one_k_point_ev": 2.106, "largest_force_left_ev_angstrom": 0.451, "structure_from_learned_potential": {"lattice_angstrom": [[9.567, 5.524, 0.0], [-9.567, 5.524, 0.0], [0.0, 0.0, 47.193]], "sites_fractional": [["Ga", 0.0062, 0.5087, 0.5938], ["Ga", 0.1672, 0.8372, 0.5835], ["Ga", 0.0043, 0.0021, 0.5939], ["Ga", 0.1665, 0.338, 0.594], ["Ga", 0.3449, 0.6719, 0.5955], ["Ga", 0.3361, 0.1704, 0.5954], ["Ga", 0.501, 0.4993, 0.5967], ["Ga", 0.6776, 0.8291, 0.5936], ["Ga", 0.4937, 0.9972, 0.5949], ["Ga", 0.6728, 0.3337, 0.5954], ["Ga", 0.8332, 0.6634, 0.5952], ["Ga", 0.8329, 0.1647, 0.5938], ["N", 0.1769, 0.6731, 0.5802], ["N", 0.3339, 0.0058, 0.5796], ["N", 0.1705, 0.1722, 0.581], ["N", 0.3352, 0.5018, 0.5817], ["N", 0.51, 0.8365, 0.5815], ["N", 0.5041, 0.3338, 0.5821], ["N", 0.6669, 0.6599, 0.5805], ["N", 0.8387, 0.0013, 0.5804], ["N", 0.6638, 0.1632, 0.5813], ["N", 0.837, 0.5012, 0.5807], ["N", 0.9972, 0.8323, 0.5799], ["N", 0.9997, 0.3365, 0.5813], ["Ga", 0.1681, 0.6645, 0.5382], ["Ga", 0.3368, 0.0041, 0.5379], ["Ga", 0.1676, 0.1677, 0.5396], ["Ga", 0.3343, 0.5001, 0.5399], ["Ga", 0.5016, 0.8338, 0.5399], ["Ga", 0.5011, 0.3342, 0.5403], ["Ga", 0.666, 0.6651, 0.5395], ["Ga", 0.8336, 0.0002, 0.5392], ["Ga", 0.6664, 0.1667, 0.5398], ["Ga", 0.8331, 0.4999, 0.5396], ["Ga", 0.9962, 0.8329, 0.538], ["Ga", 0.9999, 0.3332, 0.5395], ["N", 0.0, 0.5, 0.5259], ["N", 0.1667, 0.8333, 0.5259], ["N", 0.0, 0.0, 0.5259], ["N", 0.1667, 0.3333, 0.5259], ["N", 0.3333, 0.6667, 0.5259], ["N", 0.3333, 0.1667, 0.5259], ["N", 0.5, 0.5, 0.5259], ["N", 0.6667, 0.8333, 0.5259], ["N", 0.5, 0.0, 0.5259], ["N", 0.6667, 0.3333, 0.5259], ["N", 0.8333, 0.6667, 0.5259], ["N", 0.8333, 0.1667, 0.5259], ["Ga", 0.0, 0.5, 0.4845], ["Ga", 0.1667, 0.8333, 0.4845], ["Ga", 0.0, 0.0, 0.4845], ["Ga", 0.1667, 0.3333, 0.4845], ["Ga", 0.3333, 0.6667, 0.4845], ["Ga", 0.3333, 0.1667, 0.4845], ["Ga", 0.5, 0.5, 0.4845], ["Ga", 0.6667, 0.8333, 0.4845], ["Ga", 0.5, 0.0, 0.4845], ["Ga", 0.6667, 0.3333, 0.4845], ["Ga", 0.8333, 0.6667, 0.4845], ["Ga", 0.8333, 0.1667, 0.4845], ["N", 0.1667, 0.6667, 0.4709], ["N", 0.3333, 1.0, 0.4709], ["N", 0.1667, 0.1667, 0.4709], ["N", 0.3333, 0.5, 0.4709], ["N", 0.5, 0.8333, 0.4709], ["N", 0.5, 0.3333, 0.4709], ["N", 0.6667, 0.6667, 0.4709], ["N", 0.8333, 1.0, 0.4709], ["N", 0.6667, 0.1667, 0.4709], ["N", 0.8333, 0.5, 0.4709], ["N", 0.0, 0.8333, 0.4709], ["N", 1.0, 0.3333, 0.4709], ["Ga", 0.1667, 0.6667, 0.4294], ["Ga", 0.3333, 1.0, 0.4294], ["Ga", 0.1667, 0.1667, 0.4294], ["Ga", 0.3333, 0.5, 0.4294], ["Ga", 0.5, 0.8333, 0.4294], ["Ga", 0.5, 0.3333, 0.4294], ["Ga", 0.6667, 0.6667, 0.4294], ["Ga", 0.8333, 1.0, 0.4294], ["Ga", 0.6667, 0.1667, 0.4294], ["Ga", 0.8333, 0.5, 0.4294], ["Ga", 0.0, 0.8333, 0.4294], ["Ga", 1.0, 0.3333, 0.4294], ["N", 0.0, 0.5, 0.4159], ["N", 0.1667, 0.8333, 0.4159], ["N", 0.0, 0.0, 0.4159], ["N", 0.1667, 0.3333, 0.4159], ["N", 0.3333, 0.6667, 0.4159], ["N", 0.3333, 0.1667, 0.4159], ["N", 0.5, 0.5, 0.4159], ["N", 0.6667, 0.8333, 0.4159], ["N", 0.5, 0.0, 0.4159], ["N", 0.6667, 0.3333, 0.4159], ["N", 0.8333, 0.6667, 0.4159], ["N", 0.8333, 0.1667, 0.4159], ["Ga", 0.0, 0.5, 0.3744], ["Ga", 0.1667, 0.8333, 0.3744], ["Ga", 0.0, 0.0, 0.3744], ["Ga", 0.1667, 0.3333, 0.3744], ["Ga", 0.3333, 0.6667, 0.3744], ["Ga", 0.3333, 0.1667, 0.3744], ["Ga", 0.5, 0.5, 0.3744], ["Ga", 0.6667, 0.8333, 0.3744], ["Ga", 0.5, 0.0, 0.3744], ["Ga", 0.6667, 0.3333, 0.3744], ["Ga", 0.8333, 0.6667, 0.3744], ["Ga", 0.8333, 0.1667, 0.3744], ["N", 0.1667, 0.6667, 0.3608], ["N", 0.3333, 1.0, 0.3608], ["N", 0.1667, 0.1667, 0.3608], ["N", 0.3333, 0.5, 0.3608], ["N", 0.5, 0.8333, 0.3608], ["N", 0.5, 0.3333, 0.3608], ["N", 0.6667, 0.6667, 0.3608], ["N", 0.8333, 1.0, 0.3608], ["N", 0.6667, 0.1667, 0.3608], ["N", 0.8333, 0.5, 0.3608], ["N", 0.0, 0.8333, 0.3608], ["N", 1.0, 0.3333, 0.3608], ["H", 0.3333, 1.0, 0.3392], ["H", 0.1667, 0.1667, 0.3392], ["H", 0.3333, 0.5, 0.3392], ["H", 0.5, 0.8333, 0.3392], ["H", 0.6667, 0.6667, 0.3392], ["H", 0.6667, 0.1667, 0.3392], ["H", 0.8333, 0.5, 0.3392], ["H", 0.0, 0.8333, 0.3392], ["H", 1.0, 0.3333, 0.3392], ["Ga", 0.0013, 0.4962, 0.0005], ["Ga", 0.1554, 0.8238, 0.9987], ["Ga", 0.9962, 0.9965, 0.999], ["Ga", 0.1666, 0.3316, 0.002], ["Ga", 0.333, 0.6634, 0.0017], ["Ga", 0.3305, 0.1622, 0.0074], ["Ga", 0.5016, 0.5025, 0.0031], ["Ga", 0.6639, 0.8308, 0.0006], ["Ga", 0.5058, 0.9982, 0.9975], ["Ga", 0.6612, 0.3288, 0.9977], ["Ga", 0.8303, 0.6678, 0.0012], ["Ga", 0.8348, 0.1683, 0.0009], ["N", 0.1659, 0.6643, 0.0138], ["N", 0.3319, 0.9937, 0.0111], ["N", 0.1645, 0.1636, 0.0143], ["N", 0.3325, 0.4973, 0.015], ["N", 0.4981, 0.832, 0.0138], ["N", 0.4985, 0.3314, 0.0138], ["N", 0.6664, 0.6672, 0.0153], ["N", 0.831, 0.9992, 0.0133], ["N", 0.6652, 0.1669, 0.0126], ["N", 0.8296, 0.4963, 0.0117], ["N", 0.9975, 0.832, 0.014], ["N", 0.0009, 0.3313, 0.0149], ["Ga", 0.1665, 0.6662, 0.0551], ["Ga", 0.3334, 0.9965, 0.055], ["Ga", 0.1645, 0.1661, 0.0561], ["Ga", 0.333, 0.5, 0.056], ["Ga", 0.5003, 0.8334, 0.0551], ["Ga", 0.5019, 0.3346, 0.056], ["Ga", 0.6675, 0.6678, 0.056], ["Ga", 0.8331, 0.9998, 0.0548], ["Ga", 0.6664, 0.1667, 0.0545], ["Ga", 0.8328, 0.4993, 0.0544], ["Ga", 1.0, 0.8335, 0.0551], ["Ga", 0.9998, 0.3332, 0.0557], ["N", 0.0, 0.5, 0.0686], ["N", 0.1667, 0.8333, 0.0686], ["N", 0.0, 0.0, 0.0686], ["N", 0.1667, 0.3333, 0.0686], ["N", 0.3333, 0.6667, 0.0686], ["N", 0.3333, 0.1667, 0.0686], ["N", 0.5, 0.5, 0.0686], ["N", 0.6667, 0.8333, 0.0686], ["N", 0.5, 0.0, 0.0686], ["N", 0.6667, 0.3333, 0.0686], ["N", 0.8333, 0.6667, 0.0686], ["N", 0.8333, 0.1667, 0.0686], ["Ga", 0.0, 0.5, 0.1101], ["Ga", 0.1667, 0.8333, 0.1101], ["Ga", 0.0, 0.0, 0.1101], ["Ga", 0.1667, 0.3333, 0.1101], ["Ga", 0.3333, 0.6667, 0.1101], ["Ga", 0.3333, 0.1667, 0.1101], ["Ga", 0.5, 0.5, 0.1101], ["Ga", 0.6667, 0.8333, 0.1101], ["Ga", 0.5, 0.0, 0.1101], ["Ga", 0.6667, 0.3333, 0.1101], ["Ga", 0.8333, 0.6667, 0.1101], ["Ga", 0.8333, 0.1667, 0.1101], ["N", 0.1667, 0.6667, 0.1236], ["N", 0.3333, 1.0, 0.1236], ["N", 0.1667, 0.1667, 0.1236], ["N", 0.3333, 0.5, 0.1236], ["N", 0.5, 0.8333, 0.1236], ["N", 0.5, 0.3333, 0.1236], ["N", 0.6667, 0.6667, 0.1236], ["N", 0.8333, 1.0, 0.1236], ["N", 0.6667, 0.1667, 0.1236], ["N", 0.8333, 0.5, 0.1236], ["N", 0.0, 0.8333, 0.1236], ["N", 1.0, 0.3333, 0.1236], ["Ga", 0.1667, 0.6667, 0.1651], ["Ga", 0.3333, 1.0, 0.1651], ["Ga", 0.1667, 0.1667, 0.1651], ["Ga", 0.3333, 0.5, 0.1651], ["Ga", 0.5, 0.8333, 0.1651], ["Ga", 0.5, 0.3333, 0.1651], ["Ga", 0.6667, 0.6667, 0.1651], ["Ga", 0.8333, 1.0, 0.1651], ["Ga", 0.6667, 0.1667, 0.1651], ["Ga", 0.8333, 0.5, 0.1651], ["Ga", 0.0, 0.8333, 0.1651], ["Ga", 1.0, 0.3333, 0.1651], ["N", 0.0, 0.5, 0.1787], ["N", 0.1667, 0.8333, 0.1787], ["N", 0.0, 0.0, 0.1787], ["N", 0.1667, 0.3333, 0.1787], ["N", 0.3333, 0.6667, 0.1787], ["N", 0.3333, 0.1667, 0.1787], ["N", 0.5, 0.5, 0.1787], ["N", 0.6667, 0.8333, 0.1787], ["N", 0.5, 0.0, 0.1787], ["N", 0.6667, 0.3333, 0.1787], ["N", 0.8333, 0.6667, 0.1787], ["N", 0.8333, 0.1667, 0.1787], ["Ga", 0.0, 0.5, 0.2201], ["Ga", 0.1667, 0.8333, 0.2201], ["Ga", 0.0, 0.0, 0.2201], ["Ga", 0.1667, 0.3333, 0.2201], ["Ga", 0.3333, 0.6667, 0.2201], ["Ga", 0.3333, 0.1667, 0.2201], ["Ga", 0.5, 0.5, 0.2201], ["Ga", 0.6667, 0.8333, 0.2201], ["Ga", 0.5, 0.0, 0.2201], ["Ga", 0.6667, 0.3333, 0.2201], ["Ga", 0.8333, 0.6667, 0.2201], ["Ga", 0.8333, 0.1667, 0.2201], ["N", 0.1667, 0.6667, 0.2337], ["N", 0.3333, 1.0, 0.2337], ["N", 0.1667, 0.1667, 0.2337], ["N", 0.3333, 0.5, 0.2337], ["N", 0.5, 0.8333, 0.2337], ["N", 0.5, 0.3333, 0.2337], ["N", 0.6667, 0.6667, 0.2337], ["N", 0.8333, 1.0, 0.2337], ["N", 0.6667, 0.1667, 0.2337], ["N", 0.8333, 0.5, 0.2337], ["N", 0.0, 0.8333, 0.2337], ["N", 1.0, 0.3333, 0.2337], ["H", 0.3333, 1.0, 0.2553], ["H", 0.1667, 0.1667, 0.2553], ["H", 0.3333, 0.5, 0.2553], ["H", 0.5, 0.8333, 0.2553], ["H", 0.6667, 0.6667, 0.2553], ["H", 0.6667, 0.1667, 0.2553], ["H", 0.8333, 0.5, 0.2553], ["H", 0.0, 0.8333, 0.2553], ["H", 1.0, 0.3333, 0.2553], ["Ta", 0.0081, 0.3256, 0.937], ["Ta", 0.867, 0.3479, 0.7284], ["O", 0.7351, 0.8762, 0.6856], ["O", 0.0396, 0.3348, 0.7865], ["Ta", 0.6779, 0.6849, 0.9356], ["O", 0.1518, 0.328, 0.6351], ["O", 0.3246, 0.9411, 0.6918], ["O", 0.9628, 0.2664, 0.8492], ["Pr", 0.4353, 0.9598, 0.8585], ["Pr", 0.1851, 0.3108, 0.8231], ["Ta", 0.5099, 0.2547, 0.8147], ["O", 0.5493, 0.7655, 0.7766], ["O", 0.5261, 0.6236, 0.8303], ["Pr", 0.0821, 0.016, 0.9188], ["Pr", 0.8984, 0.3583, 0.6584], ["O", 0.9717, 0.5839, 0.8584], ["O", 0.846, 0.7565, 0.8418], ["O", 0.4531, 0.2008, 0.7226], ["Ta", 0.8057, 0.7674, 0.664], ["O", 0.1946, 0.1675, 0.7542], ["O", 0.0375, 0.0083, 0.632], ["O", 0.8072, 0.6709, 0.9621], ["O", 0.5243, 0.9854, 0.9589], ["O", 0.3744, 0.2578, 0.8373], ["Pr", 0.2085, 0.7721, 0.6512], ["O", 0.409, 0.5942, 0.7183], ["O", 0.287, 0.4212, 0.8672], ["O", 0.6566, 0.4224, 0.8355], ["O", 0.8478, 0.6782, 0.6338], ["O", 0.1782, 0.3441, 0.9625], ["O", 0.1252, 0.7851, 0.9607], ["O", 0.7534, 0.1902, 0.7509], ["Pr", 0.9532, 0.1189, 0.7667], ["O", 0.6783, 0.6107, 0.6843], ["O", 0.5058, 0.5206, 0.9641], ["O", 0.7874, 0.4163, 0.703], ["O", 0.935, 0.6815, 0.786], ["O", 0.3779, 0.3434, 0.9221], ["O", 0.4954, 0.9287, 0.7351], ["Pr", 0.7078, 0.614, 0.8012], ["Ta", 0.4872, 0.0615, 0.7109], ["Pr", 0.8654, 0.0031, 0.844], ["Pr", 0.1426, 0.02, 0.7158], ["O", 0.6665, 0.5996, 0.7497], ["O", 0.1933, 0.627, 0.6849], ["O", 0.037, 0.9721, 0.8699], ["Ta", 0.4072, 0.6564, 0.8041], ["O", 0.9729, 0.1667, 0.9157], ["O", 0.2676, 0.689, 0.7798], ["O", 0.8245, 0.1565, 0.6329], ["Ta", 0.4882, 0.2584, 0.9277], ["O", 0.9939, 0.5183, 0.7463], ["O", 0.1664, 0.8518, 0.8373], ["Pr", 0.9185, 0.5874, 0.9312], ["O", 0.4624, 0.8398, 0.8242], ["O", 0.4901, 0.4919, 0.6355], ["O", 0.0446, 0.0655, 0.809], ["Pr", 0.5773, 0.0006, 0.786], ["O", 0.9181, 0.3838, 0.91], ["Pr", 0.2571, 0.7052, 0.7315], ["Pr", 0.1712, 0.5465, 0.8734], ["O", 0.1893, 0.4717, 0.9188], ["O", 0.6135, 0.1631, 0.8285], ["O", 0.7132, 0.8254, 0.632], ["O", 0.3166, 0.3054, 0.6805], ["O", 0.392, 0.0704, 0.7971], ["O", 0.328, 0.1721, 0.635], ["Pr", 0.638, 0.9661, 0.6531], ["O", 0.3495, 0.6817, 0.6345], ["O", 0.4431, 0.9618, 0.6323], ["O", 0.3227, 0.7794, 0.8895], ["O", 0.3417, 0.0753, 0.9301], ["O", 0.7762, 0.0138, 0.801], ["Pr", 0.7214, 0.01, 0.9279], ["O", 0.9689, 0.3043, 0.7051], ["O", 0.5491, 0.3645, 0.7825], ["O", 0.6886, 0.543, 0.9137], ["Pr", 0.0433, 0.537, 0.7977], ["O", 0.0354, 0.5453, 0.6318], ["Ta", 0.3494, 0.5012, 0.9407], ["O", 0.3388, 0.6444, 0.9622], ["Pr", 0.5516, 0.3656, 0.6646], ["O", 0.6138, 0.3089, 0.9588], ["O", 0.8563, 0.1943, 0.9619], ["O", 0.0046, 0.4759, 0.9618], ["Pr", 0.338, 0.5285, 0.6692], ["O", 0.2271, 0.5562, 0.8266], ["Pr", 0.5053, 0.4729, 0.8698], ["Ta", 0.1664, 0.1782, 0.6518], ["O", 0.0451, 0.7805, 0.9016], ["O", 0.6969, 0.341, 0.6342], ["Pr", 0.7846, 0.3005, 0.864], ["O", 0.3564, 0.4769, 0.7866], ["O", 0.1476, 0.8409, 0.7429], ["O", 0.0118, 0.0078, 0.9615], ["O", 0.9123, 0.8999, 0.7427], ["Pr", 0.6378, 0.7724, 0.7295], ["Pr", 0.8949, 0.6772, 0.7332], ["Pr", 0.1432, 0.9345, 0.79], ["O", 0.5641, 0.2625, 0.8932], ["Pr", 0.407, 0.388, 0.7465], ["O", 0.0547, 0.1081, 0.6831], ["Pr", 0.319, 0.8377, 0.9356], ["Ta", 0.0087, 0.7817, 0.8606], ["O", 0.6596, 0.8162, 0.9618], ["O", 0.9668, 0.8075, 0.6859], ["O", 0.6602, 0.0507, 0.8824], ["O", 0.4926, 0.6284, 0.9154], ["O", 0.6349, 0.1358, 0.6861], ["O", 0.7897, 0.8396, 0.9133]]}, "structure_after_r2scan": {"lattice_angstrom": [[9.567, 5.524, 0.0], [-9.567, 5.524, 0.0], [0.0, 0.0, 47.193]], "sites_fractional": [["Ga", 0.0095, 0.5172, 0.5928], ["Ga", 0.1677, 0.8371, 0.5843], ["Ga", 0.0077, 0.0064, 0.5944], ["Ga", 0.1713, 0.3416, 0.5947], ["Ga", 0.3468, 0.6716, 0.5944], ["Ga", 0.3387, 0.1724, 0.5966], ["Ga", 0.5034, 0.5006, 0.5965], ["Ga", 0.6763, 0.8352, 0.5957], ["Ga", 0.5014, 0.9982, 0.596], ["Ga", 0.6756, 0.3371, 0.5961], ["Ga", 0.8326, 0.6665, 0.597], ["Ga", 0.8415, 0.1754, 0.5952], ["N", 0.1811, 0.6762, 0.5788], ["N", 0.3373, 0.0058, 0.5812], ["N", 0.1744, 0.1754, 0.581], ["N", 0.3383, 0.5025, 0.5809], ["N", 0.5108, 0.838, 0.5809], ["N", 0.5064, 0.3343, 0.582], ["N", 0.6691, 0.6671, 0.5814], ["N", 0.8411, 0.0069, 0.5816], ["N", 0.669, 0.1668, 0.5819], ["N", 0.837, 0.5059, 0.5807], ["N", 0.9982, 0.834, 0.5807], ["N", 0.0064, 0.3447, 0.5814], ["Ga", 0.1687, 0.6653, 0.5379], ["Ga", 0.3375, 0.0044, 0.539], ["Ga", 0.1684, 0.1685, 0.5399], ["Ga", 0.3344, 0.4999, 0.5399], ["Ga", 0.502, 0.8341, 0.54], ["Ga", 0.5014, 0.3342, 0.5407], ["Ga", 0.6662, 0.6664, 0.5403], ["Ga", 0.8335, 0.0008, 0.5402], ["Ga", 0.6672, 0.1671, 0.5405], ["Ga", 0.8325, 0.5007, 0.5399], ["Ga", 0.9958, 0.8327, 0.5388], ["Ga", 0.0008, 0.3341, 0.5398], ["N", 0.0, 0.5, 0.5259], ["N", 0.1667, 0.8333, 0.5259], ["N", 0.0, 0.0, 0.5259], ["N", 0.1667, 0.3333, 0.5259], ["N", 0.3333, 0.6667, 0.5259], ["N", 0.3333, 0.1667, 0.5259], ["N", 0.5, 0.5, 0.5259], ["N", 0.6667, 0.8333, 0.5259], ["N", 0.5, 0.0, 0.5259], ["N", 0.6667, 0.3333, 0.5259], ["N", 0.8333, 0.6667, 0.5259], ["N", 0.8333, 0.1667, 0.5259], ["Ga", 0.0, 0.5, 0.4845], ["Ga", 0.1667, 0.8333, 0.4845], ["Ga", 0.0, 0.0, 0.4845], ["Ga", 0.1667, 0.3333, 0.4845], ["Ga", 0.3333, 0.6667, 0.4845], ["Ga", 0.3333, 0.1667, 0.4845], ["Ga", 0.5, 0.5, 0.4845], ["Ga", 0.6667, 0.8333, 0.4845], ["Ga", 0.5, 0.0, 0.4845], ["Ga", 0.6667, 0.3333, 0.4845], ["Ga", 0.8333, 0.6667, 0.4845], ["Ga", 0.8333, 0.1667, 0.4845], ["N", 0.1667, 0.6667, 0.4709], ["N", 0.3333, 1.0, 0.4709], ["N", 0.1667, 0.1667, 0.4709], ["N", 0.3333, 0.5, 0.4709], ["N", 0.5, 0.8333, 0.4709], ["N", 0.5, 0.3333, 0.4709], ["N", 0.6667, 0.6667, 0.4709], ["N", 0.8333, 1.0, 0.4709], ["N", 0.6667, 0.1667, 0.4709], ["N", 0.8333, 0.5, 0.4709], ["N", 0.0, 0.8333, 0.4709], ["N", 1.0, 0.3333, 0.4709], ["Ga", 0.1667, 0.6667, 0.4294], ["Ga", 0.3333, 1.0, 0.4294], ["Ga", 0.1667, 0.1667, 0.4294], ["Ga", 0.3333, 0.5, 0.4294], ["Ga", 0.5, 0.8333, 0.4294], ["Ga", 0.5, 0.3333, 0.4294], ["Ga", 0.6667, 0.6667, 0.4294], ["Ga", 0.8333, 1.0, 0.4294], ["Ga", 0.6667, 0.1667, 0.4294], ["Ga", 0.8333, 0.5, 0.4294], ["Ga", 0.0, 0.8333, 0.4294], ["Ga", 1.0, 0.3333, 0.4294], ["N", 0.0, 0.5, 0.4159], ["N", 0.1667, 0.8333, 0.4159], ["N", 0.0, 0.0, 0.4159], ["N", 0.1667, 0.3333, 0.4159], ["N", 0.3333, 0.6667, 0.4159], ["N", 0.3333, 0.1667, 0.4159], ["N", 0.5, 0.5, 0.4159], ["N", 0.6667, 0.8333, 0.4159], ["N", 0.5, 0.0, 0.4159], ["N", 0.6667, 0.3333, 0.4159], ["N", 0.8333, 0.6667, 0.4159], ["N", 0.8333, 0.1667, 0.4159], ["Ga", 0.0, 0.5, 0.3744], ["Ga", 0.1667, 0.8333, 0.3744], ["Ga", 0.0, 0.0, 0.3744], ["Ga", 0.1667, 0.3333, 0.3744], ["Ga", 0.3333, 0.6667, 0.3744], ["Ga", 0.3333, 0.1667, 0.3744], ["Ga", 0.5, 0.5, 0.3744], ["Ga", 0.6667, 0.8333, 0.3744], ["Ga", 0.5, 0.0, 0.3744], ["Ga", 0.6667, 0.3333, 0.3744], ["Ga", 0.8333, 0.6667, 0.3744], ["Ga", 0.8333, 0.1667, 0.3744], ["N", 0.1667, 0.6667, 0.3608], ["N", 0.3333, 1.0, 0.3608], ["N", 0.1667, 0.1667, 0.3608], ["N", 0.3333, 0.5, 0.3608], ["N", 0.5, 0.8333, 0.3608], ["N", 0.5, 0.3333, 0.3608], ["N", 0.6667, 0.6667, 0.3608], ["N", 0.8333, 1.0, 0.3608], ["N", 0.6667, 0.1667, 0.3608], ["N", 0.8333, 0.5, 0.3608], ["N", 0.0, 0.8333, 0.3608], ["N", 1.0, 0.3333, 0.3608], ["H", 0.3333, 1.0, 0.3392], ["H", 0.1667, 0.1667, 0.3392], ["H", 0.3333, 0.5, 0.3392], ["H", 0.5, 0.8333, 0.3392], ["H", 0.6667, 0.6667, 0.3392], ["H", 0.6667, 0.1667, 0.3392], ["H", 0.8333, 0.5, 0.3392], ["H", 0.0, 0.8333, 0.3392], ["H", 1.0, 0.3333, 0.3392], ["Ga", 0.998, 0.4944, 0.0], ["Ga", 0.153, 0.819, 0.9993], ["Ga", 0.9897, 0.9915, 0.9964], ["Ga", 0.162, 0.3272, 0.0007], ["Ga", 0.3296, 0.6593, 0.0001], ["Ga", 0.3293, 0.158, 0.005], ["Ga", 0.4948, 0.4952, 0.0021], ["Ga", 0.6596, 0.8236, 0.0005], ["Ga", 0.5072, 0.9951, 0.9969], ["Ga", 0.6597, 0.3265, 0.9979], ["Ga", 0.8261, 0.6606, 0.0003], ["Ga", 0.8312, 0.1654, 0.0004], ["N", 0.1639, 0.6602, 0.014], ["N", 0.3311, 0.9901, 0.011], ["N", 0.1611, 0.1579, 0.0126], ["N", 0.3277, 0.4931, 0.0146], ["N", 0.4954, 0.8269, 0.0136], ["N", 0.4952, 0.3271, 0.0139], ["N", 0.6618, 0.6599, 0.0149], ["N", 0.8269, 0.9949, 0.0128], ["N", 0.6633, 0.164, 0.013], ["N", 0.8275, 0.4928, 0.0125], ["N", 0.9928, 0.8288, 0.0132], ["N", 0.9982, 0.3286, 0.0144], ["Ga", 0.1665, 0.6655, 0.0549], ["Ga", 0.3336, 0.9966, 0.0544], ["Ga", 0.1642, 0.1653, 0.0549], ["Ga", 0.3324, 0.4997, 0.0554], ["Ga", 0.4995, 0.8325, 0.0547], ["Ga", 0.501, 0.3338, 0.0555], ["Ga", 0.6668, 0.6666, 0.0555], ["Ga", 0.8327, 0.9994, 0.0543], ["Ga", 0.6662, 0.1664, 0.0543], ["Ga", 0.8325, 0.4989, 0.0543], ["Ga", 0.9988, 0.8333, 0.0544], ["Ga", 0.9997, 0.3331, 0.0552], ["N", 0.0, 0.5, 0.0686], ["N", 0.1667, 0.8333, 0.0686], ["N", 0.0, 0.0, 0.0686], ["N", 0.1667, 0.3333, 0.0686], ["N", 0.3333, 0.6667, 0.0686], ["N", 0.3333, 0.1667, 0.0686], ["N", 0.5, 0.5, 0.0686], ["N", 0.6667, 0.8333, 0.0686], ["N", 0.5, 0.0, 0.0686], ["N", 0.6667, 0.3333, 0.0686], ["N", 0.8333, 0.6667, 0.0686], ["N", 0.8333, 0.1667, 0.0686], ["Ga", 0.0, 0.5, 0.1101], ["Ga", 0.1667, 0.8333, 0.1101], ["Ga", 0.0, 0.0, 0.1101], ["Ga", 0.1667, 0.3333, 0.1101], ["Ga", 0.3333, 0.6667, 0.1101], ["Ga", 0.3333, 0.1667, 0.1101], ["Ga", 0.5, 0.5, 0.1101], ["Ga", 0.6667, 0.8333, 0.1101], ["Ga", 0.5, 0.0, 0.1101], ["Ga", 0.6667, 0.3333, 0.1101], ["Ga", 0.8333, 0.6667, 0.1101], ["Ga", 0.8333, 0.1667, 0.1101], ["N", 0.1667, 0.6667, 0.1236], ["N", 0.3333, 1.0, 0.1236], ["N", 0.1667, 0.1667, 0.1236], ["N", 0.3333, 0.5, 0.1236], ["N", 0.5, 0.8333, 0.1236], ["N", 0.5, 0.3333, 0.1236], ["N", 0.6667, 0.6667, 0.1236], ["N", 0.8333, 1.0, 0.1236], ["N", 0.6667, 0.1667, 0.1236], ["N", 0.8333, 0.5, 0.1236], ["N", 0.0, 0.8333, 0.1236], ["N", 1.0, 0.3333, 0.1236], ["Ga", 0.1667, 0.6667, 0.1651], ["Ga", 0.3333, 1.0, 0.1651], ["Ga", 0.1667, 0.1667, 0.1651], ["Ga", 0.3333, 0.5, 0.1651], ["Ga", 0.5, 0.8333, 0.1651], ["Ga", 0.5, 0.3333, 0.1651], ["Ga", 0.6667, 0.6667, 0.1651], ["Ga", 0.8333, 1.0, 0.1651], ["Ga", 0.6667, 0.1667, 0.1651], ["Ga", 0.8333, 0.5, 0.1651], ["Ga", 0.0, 0.8333, 0.1651], ["Ga", 1.0, 0.3333, 0.1651], ["N", 0.0, 0.5, 0.1787], ["N", 0.1667, 0.8333, 0.1787], ["N", 0.0, 0.0, 0.1787], ["N", 0.1667, 0.3333, 0.1787], ["N", 0.3333, 0.6667, 0.1787], ["N", 0.3333, 0.1667, 0.1787], ["N", 0.5, 0.5, 0.1787], ["N", 0.6667, 0.8333, 0.1787], ["N", 0.5, 0.0, 0.1787], ["N", 0.6667, 0.3333, 0.1787], ["N", 0.8333, 0.6667, 0.1787], ["N", 0.8333, 0.1667, 0.1787], ["Ga", 0.0, 0.5, 0.2201], ["Ga", 0.1667, 0.8333, 0.2201], ["Ga", 0.0, 0.0, 0.2201], ["Ga", 0.1667, 0.3333, 0.2201], ["Ga", 0.3333, 0.6667, 0.2201], ["Ga", 0.3333, 0.1667, 0.2201], ["Ga", 0.5, 0.5, 0.2201], ["Ga", 0.6667, 0.8333, 0.2201], ["Ga", 0.5, 0.0, 0.2201], ["Ga", 0.6667, 0.3333, 0.2201], ["Ga", 0.8333, 0.6667, 0.2201], ["Ga", 0.8333, 0.1667, 0.2201], ["N", 0.1667, 0.6667, 0.2337], ["N", 0.3333, 1.0, 0.2337], ["N", 0.1667, 0.1667, 0.2337], ["N", 0.3333, 0.5, 0.2337], ["N", 0.5, 0.8333, 0.2337], ["N", 0.5, 0.3333, 0.2337], ["N", 0.6667, 0.6667, 0.2337], ["N", 0.8333, 1.0, 0.2337], ["N", 0.6667, 0.1667, 0.2337], ["N", 0.8333, 0.5, 0.2337], ["N", 0.0, 0.8333, 0.2337], ["N", 1.0, 0.3333, 0.2337], ["H", 0.3333, 1.0, 0.2553], ["H", 0.1667, 0.1667, 0.2553], ["H", 0.3333, 0.5, 0.2553], ["H", 0.5, 0.8333, 0.2553], ["H", 0.6667, 0.6667, 0.2553], ["H", 0.6667, 0.1667, 0.2553], ["H", 0.8333, 0.5, 0.2553], ["H", 0.0, 0.8333, 0.2553], ["H", 1.0, 0.3333, 0.2553], ["Ta", 0.9868, 0.3268, 0.9358], ["Ta", 0.842, 0.3495, 0.727], ["O", 0.7087, 0.8769, 0.6886], ["O", 0.0292, 0.3467, 0.7853], ["Ta", 0.6554, 0.6535, 0.9364], ["O", 0.1652, 0.3383, 0.6353], ["O", 0.2994, 0.9216, 0.6939], ["O", 0.9475, 0.3073, 0.8501], ["Pr", 0.4656, 0.9674, 0.8641], ["Pr", 0.1767, 0.3292, 0.822], ["Ta", 0.489, 0.257, 0.8168], ["O", 0.5523, 0.7834, 0.7799], ["O", 0.5112, 0.6329, 0.8325], ["Pr", 0.1117, 0.0617, 0.9196], ["Pr", 0.9214, 0.408, 0.659], ["O", 0.9453, 0.5993, 0.8703], ["O", 0.8363, 0.7731, 0.8435], ["O", 0.4059, 0.1789, 0.727], ["Ta", 0.7698, 0.7606, 0.6662], ["O", 0.1731, 0.1811, 0.7564], ["O", 0.05, 0.0215, 0.6317], ["O", 0.791, 0.639, 0.9616], ["O", 0.5326, 0.9771, 0.959], ["O", 0.3561, 0.2701, 0.8384], ["Pr", 0.2318, 0.7797, 0.6506], ["O", 0.3907, 0.5957, 0.7203], ["O", 0.2594, 0.4249, 0.8668], ["O", 0.6391, 0.4325, 0.8386], ["O", 0.8228, 0.6828, 0.6355], ["O", 0.1628, 0.3327, 0.9612], ["O", 0.1217, 0.7783, 0.9617], ["O", 0.7268, 0.1994, 0.7509], ["Pr", 0.9299, 0.1213, 0.7708], ["O", 0.6243, 0.6009, 0.6832], ["O", 0.4801, 0.4916, 0.9632], ["O", 0.7723, 0.4292, 0.7012], ["O", 0.9171, 0.6814, 0.7881], ["O", 0.3528, 0.3314, 0.9188], ["O", 0.4782, 0.9252, 0.737], ["Pr", 0.6897, 0.6187, 0.8035], ["Ta", 0.4554, 0.0529, 0.7139], ["Pr", 0.8565, 0.0405, 0.8487], ["Pr", 0.1199, 0.0239, 0.7203], ["O", 0.6508, 0.6036, 0.7518], ["O", 0.1742, 0.6072, 0.6824], ["O", 0.0238, 0.9927, 0.8737], ["Ta", 0.3985, 0.6698, 0.8049], ["O", 0.9644, 0.1716, 0.9144], ["O", 0.2652, 0.6886, 0.7773], ["O", 0.8558, 0.1991, 0.6339], ["Ta", 0.4977, 0.2794, 0.9281], ["O", 0.9802, 0.5214, 0.7437], ["O", 0.1346, 0.8523, 0.8385], ["Pr", 0.9373, 0.6144, 0.9291], ["O", 0.4424, 0.8477, 0.8245], ["O", 0.4901, 0.4863, 0.6345], ["O", 0.0324, 0.0837, 0.8114], ["Pr", 0.5577, 0.0099, 0.7879], ["O", 0.8932, 0.3858, 0.9111], ["Pr", 0.2366, 0.7042, 0.7292], ["Pr", 0.1513, 0.5543, 0.8727], ["O", 0.1685, 0.4688, 0.9182], ["O", 0.5937, 0.1707, 0.8322], ["O", 0.7014, 0.8454, 0.6345], ["O", 0.3224, 0.3138, 0.6814], ["O", 0.3728, 0.0805, 0.7977], ["O", 0.3354, 0.1741, 0.6362], ["Pr", 0.6775, 0.0225, 0.6584], ["O", 0.3426, 0.67, 0.6328], ["O", 0.4723, 0.9661, 0.6341], ["O", 0.3125, 0.7823, 0.8923], ["O", 0.3389, 0.0992, 0.9385], ["O", 0.7596, 0.0396, 0.8057], ["Pr", 0.7347, 0.9883, 0.9303], ["O", 0.9284, 0.2918, 0.7025], ["O", 0.5396, 0.3708, 0.7848], ["O", 0.6427, 0.4877, 0.9156], ["Pr", 0.0416, 0.5508, 0.7948], ["O", 0.0355, 0.5883, 0.6288], ["Ta", 0.3261, 0.4879, 0.9389], ["O", 0.3295, 0.6376, 0.961], ["Pr", 0.5526, 0.3605, 0.666], ["O", 0.6092, 0.3019, 0.9602], ["O", 0.8459, 0.1885, 0.9616], ["O", 0.9941, 0.4778, 0.9616], ["Pr", 0.3612, 0.5386, 0.6696], ["O", 0.2155, 0.573, 0.8266], ["Pr", 0.4803, 0.4803, 0.8695], ["Ta", 0.1745, 0.1878, 0.6531], ["O", 0.0678, 0.8269, 0.9055], ["O", 0.7055, 0.3518, 0.6346], ["Pr", 0.7707, 0.3428, 0.8657], ["O", 0.3539, 0.4875, 0.7885], ["O", 0.132, 0.8432, 0.7453], ["O", 0.9749, 0.9932, 0.9586], ["O", 0.9052, 0.9103, 0.7478], ["Pr", 0.6127, 0.7706, 0.7327], ["Pr", 0.8816, 0.6829, 0.7373], ["Pr", 0.1186, 0.9411, 0.7928], ["O", 0.5447, 0.2138, 0.8964], ["Pr", 0.3921, 0.3901, 0.7485], ["O", 0.0556, 0.1139, 0.6831], ["Pr", 0.3196, 0.867, 0.9359], ["Ta", 0.9946, 0.8069, 0.8645], ["O", 0.6489, 0.789, 0.9621], ["O", 0.9186, 0.798, 0.6907], ["O", 0.6726, 0.0127, 0.8834], ["O", 0.4796, 0.6139, 0.915], ["O", 0.5957, 0.1466, 0.6878], ["O", 0.7699, 0.792, 0.9124]]}, "definitions": "The barrier for holes is the channel's valence edge less the insulator's, and that for electrons is the insulator's conduction edge less the channel's. By our own rule, the glass's valence edge passes over one filled level for every 20 anions, which in oxides usually puts it 0.2 to 0.7 eV under the highest, and with nitrogen can put it further. Its conduction edge passes over up to as many empty levels that are spread over fewer than ten atoms.", "run_times": ["r²SCAN and HSE06 on the channel's crystal in our DFT code (4 atoms): 11 s on 16 vCPUs (Intel Xeon).", "melt, quench and vibrations of the glass with PET-MAD, 6 runs (95 atoms): 2,023 to 2,176 s each on 4 vCPUs (AMD EPYC).", "r²SCAN relaxation of the glass in our DFT code, 6 runs (95 atoms): 211 to 457 s each on 16 vCPUs (Intel Xeon).", "levels of the glass in our DFT code, once with HSE06 and twice with dielectric-dependent PBE0, 6 runs (95 atoms): 240 to 368 s each on 16 vCPUs (AMD EPYC, Intel Xeon).", "melt and quench of the insulator on the channel with PET-MAD, 10 runs (278 atoms): 973 to 2,701 s each on 16 vCPUs (AMD EPYC).", "r²SCAN relaxation of the stack in our DFT code, 10 runs (368 atoms): 512 to 1,136 s each on 16 vCPUs (Intel Xeon)."]}